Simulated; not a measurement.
{"series": "Wet etching of Si(OH)₃–F, with 3 further water molecules", "what_changes": "the etchant", "about": "These values are gathered from the members' own records, and the series may have further members that aren't given here. A pair of members is compared in the methods that have both. The methods disagree on it if two put it in opposite orders, each by more than any stated margin, and it's otherwise too close to tell if one is within that margin. Signs are counted likewise. A percentage is null where the mean size is within the margin. Agreement between methods doesn't show that they're right.", "quantities": [{"quantity": "the free-energy barrier at 25 °C, in kJ/mol, as the largest rise from the separate reactants, their complex or an intermediate", "methods_and_checks": ["Each cluster is a free molecule, whose name gives the bond that breaks after a dash, or as atoms 1 and 2 of its SMILES, and one step's rate isn't a film's etch rate. The functionals' values are def2-TZVPD single points by PySCF 2.15.1, in SMD water unless another continuum is named, on B3LYP-D4's structures, which a learned potential proposed, and with B3LYP-D4's vibrations. Any CCSD(T) is Psi4 1.11's DLPNO, with MP2's correction to the basis limit and ωB97M-V's solvation. The separate reactants are the cluster alone, and the etchant with its waters, each at 1 mol/L but for water, which is pure. Every method's barrier is along the path whose top is the lowest found by ωB97M-V, though it may start from a minimum beside that path, and every method's highest free energy is on that same path, which needn't be the lowest by the other methods. These calculations missed their check against measurements. ωB97M-V's barriers are 13 kJ/mol (17%) off on average for molecules in water, and order 49 of 53 clearly different pairs rightly, but its differences are about as far off as the measured ones are large. Against films' etch rates it's 27 kJ/mol (30%) off for Si, Ge and their compounds, and 44 (54%) too low for metals' oxides. It orders only 24 of 35 clear pairs of films rightly, and wrongly makes nitride faster than silica in dilute HF, and Ge slower than Si in H₂O₂.", {"for": ["OH⁻", "H₃O⁺ (hydrolysis)", "water, helped by HF", "water, helped by F⁻", "water, helped by H₃PO₄", "water, helped by NH₃", "water, helped by NH₄⁺"], "about": "Water's own path also runs in such a bath, so a barrier above water's doesn't mean that this etchant slows the step."}, {"for": ["H₃O⁺ (hydrolysis)"], "about": "H₃O⁺ has to stay beside the bond, and one of its own few waters attacks, so its barrier is probably higher than in a bath. "}], "members": [{"member": "water", "note": "Associative.", "ωB97M-V": 76.1, "PBE0-D3(BJ)": 74.8, "r²SCAN-D4": 66.4, "LC-ωPBE-D3(BJ)": 76.8, "CCSD(T)": 88.1, "ωB97M-V in C-PCM": 84.7}, {"member": "OH⁻", "note": "Associative.", "ωB97M-V": 47.8, "PBE0-D3(BJ)": 50.9, "r²SCAN-D4": 44.8, "LC-ωPBE-D3(BJ)": 47.7, "CCSD(T)": 53.1, "ωB97M-V in C-PCM": 47.2}, {"member": "H₃O⁺ (hydrolysis)", "note": "Associative.", "PBE0-D3(BJ)": 96.8, "r²SCAN-D4": 90.5, "LC-ωPBE-D3(BJ)": 98.3, "CCSD(T)": 109.3, "ωB97M-V in C-PCM": 103.9}, {"member": "water, helped by HF", "note": "Associative.", "ωB97M-V": 75.3, "PBE0-D3(BJ)": 75.0, "r²SCAN-D4": 66.7, "LC-ωPBE-D3(BJ)": 76.3, "CCSD(T)": 88.5, "ωB97M-V in C-PCM": 85.2}, {"member": "water, helped by F⁻", "note": "Associative. Its record lists a doubt.", "ωB97M-V": 72.3, "PBE0-D3(BJ)": 69.8, "r²SCAN-D4": 60.5, "LC-ωPBE-D3(BJ)": 75.7, "CCSD(T)": 85.3, "ωB97M-V in C-PCM": 65.0}, {"member": "H₃PO₄", "note": "Associative.", "ωB97M-V": 69.5, "PBE0-D3(BJ)": 64.5, "r²SCAN-D4": 57.7, "LC-ωPBE-D3(BJ)": 67.2, "ωB97M-V in C-PCM": 71.1}, {"member": "water, helped by H₃PO₄", "note": "Associative.", "ωB97M-V": 76.3, "PBE0-D3(BJ)": 71.9, "r²SCAN-D4": 65.6, "LC-ωPBE-D3(BJ)": 74.0, "ωB97M-V in C-PCM": 79.7}, {"member": "NH₃", "note": "Associative.", "ωB97M-V": 71.4, "PBE0-D3(BJ)": 69.4, "r²SCAN-D4": 62.1, "LC-ωPBE-D3(BJ)": 70.7, "CCSD(T)": 82.2, "ωB97M-V in C-PCM": 74.6}, {"member": "water, helped by NH₃", "note": "Associative.", "ωB97M-V": 36.5, "PBE0-D3(BJ)": 38.3, "r²SCAN-D4": 31.1, "LC-ωPBE-D3(BJ)": 39.7, "CCSD(T)": 43.3, "ωB97M-V in C-PCM": 42.5}, {"member": "water, helped by NH₄⁺", "note": "Associative.", "ωB97M-V": 83.8, "PBE0-D3(BJ)": 77.3, "r²SCAN-D4": 65.7, "LC-ωPBE-D3(BJ)": 83.2, "CCSD(T)": 100.2, "ωB97M-V in C-PCM": 91.9}, {"member": "HO₂⁻, keeping its O–O bond", "note": "Associative.", "ωB97M-V": 31.0, "PBE0-D3(BJ)": 39.3, "r²SCAN-D4": 33.2, "LC-ωPBE-D3(BJ)": 34.3, "CCSD(T)": 33.0, "ωB97M-V in C-PCM": 28.9}]}, {"quantity": "the path's highest free energy above the separate reactants at 25 °C, in kJ/mol", "methods_and_checks": ["Each cluster is a free molecule, whose name gives the bond that breaks after a dash, or as atoms 1 and 2 of its SMILES, and one step's rate isn't a film's etch rate. The functionals' values are def2-TZVPD single points by PySCF 2.15.1, in SMD water unless another continuum is named, on B3LYP-D4's structures, which a learned potential proposed, and with B3LYP-D4's vibrations. Any CCSD(T) is Psi4 1.11's DLPNO, with MP2's correction to the basis limit and ωB97M-V's solvation. The separate reactants are the cluster alone, and the etchant with its waters, each at 1 mol/L but for water, which is pure. Every method's barrier is along the path whose top is the lowest found by ωB97M-V, though it may start from a minimum beside that path, and every method's highest free energy is on that same path, which needn't be the lowest by the other methods. These calculations missed their check against measurements. ωB97M-V's barriers are 13 kJ/mol (17%) off on average for molecules in water, and order 49 of 53 clearly different pairs rightly, but its differences are about as far off as the measured ones are large. Against films' etch rates it's 27 kJ/mol (30%) off for Si, Ge and their compounds, and 44 (54%) too low for metals' oxides. It orders only 24 of 35 clear pairs of films rightly, and wrongly makes nitride faster than silica in dilute HF, and Ge slower than Si in H₂O₂.", {"for": ["OH⁻", "H₃O⁺ (hydrolysis)", "water, helped by HF", "water, helped by F⁻", "water, helped by H₃PO₄", "water, helped by NH₃", "water, helped by NH₄⁺"], "about": "Water's own path also runs in such a bath, so a barrier above water's doesn't mean that this etchant slows the step."}, {"for": ["H₃O⁺ (hydrolysis)"], "about": "H₃O⁺ has to stay beside the bond, and one of its own few waters attacks, so its barrier is probably higher than in a bath. "}], "members": [{"member": "water", "ωB97M-V": 76.1, "PBE0-D3(BJ)": 74.8, "r²SCAN-D4": 66.4, "LC-ωPBE-D3(BJ)": 76.8, "CCSD(T)": 88.1, "ωB97M-V in C-PCM": 84.7}, {"member": "OH⁻", "ωB97M-V": 23.6, "PBE0-D3(BJ)": 23.6, "r²SCAN-D4": 15.8, "LC-ωPBE-D3(BJ)": 28.3, "CCSD(T)": 28.5, "ωB97M-V in C-PCM": 16.7}, {"member": "H₃O⁺ (hydrolysis)", "PBE0-D3(BJ)": 96.8, "r²SCAN-D4": 90.5, "LC-ωPBE-D3(BJ)": 98.3, "CCSD(T)": 109.3, "ωB97M-V in C-PCM": 103.9}, {"member": "water, helped by HF", "ωB97M-V": 75.3, "PBE0-D3(BJ)": 75.0, "r²SCAN-D4": 66.7, "LC-ωPBE-D3(BJ)": 76.3, "CCSD(T)": 88.5, "ωB97M-V in C-PCM": 85.2}, {"member": "water, helped by F⁻", "ωB97M-V": 72.3, "PBE0-D3(BJ)": 69.8, "r²SCAN-D4": 60.5, "LC-ωPBE-D3(BJ)": 75.7, "CCSD(T)": 85.3, "ωB97M-V in C-PCM": 65.0}, {"member": "H₃PO₄", "ωB97M-V": 69.5, "PBE0-D3(BJ)": 64.5, "r²SCAN-D4": 57.7, "LC-ωPBE-D3(BJ)": 67.2, "ωB97M-V in C-PCM": 71.1}, {"member": "water, helped by H₃PO₄", "ωB97M-V": 76.3, "PBE0-D3(BJ)": 71.9, "r²SCAN-D4": 65.6, "LC-ωPBE-D3(BJ)": 74.0, "ωB97M-V in C-PCM": 79.7}, {"member": "NH₃", "ωB97M-V": 71.4, "PBE0-D3(BJ)": 69.4, "r²SCAN-D4": 62.1, "LC-ωPBE-D3(BJ)": 70.7, "CCSD(T)": 82.2, "ωB97M-V in C-PCM": 74.6}, {"member": "water, helped by NH₃", "ωB97M-V": 36.5, "PBE0-D3(BJ)": 38.3, "r²SCAN-D4": 31.1, "LC-ωPBE-D3(BJ)": 39.7, "CCSD(T)": 43.3, "ωB97M-V in C-PCM": 42.5}, {"member": "water, helped by NH₄⁺", "ωB97M-V": 83.8, "PBE0-D3(BJ)": 77.3, "r²SCAN-D4": 65.7, "LC-ωPBE-D3(BJ)": 83.2, "CCSD(T)": 100.2, "ωB97M-V in C-PCM": 91.9}, {"member": "HO₂⁻, keeping its O–O bond", "ωB97M-V": 23.6, "PBE0-D3(BJ)": 26.2, "r²SCAN-D4": 18.3, "LC-ωPBE-D3(BJ)": 31.4, "CCSD(T)": 27.2, "ωB97M-V in C-PCM": 13.3}]}, {"quantity": "the free energy of the whole reaction with the neutral reagent, between separate molecules with no explicit water at 25 °C, in kJ/mol", "methods_and_checks": ["Each cluster is a free molecule, whose name gives the bond that breaks after a dash, or as atoms 1 and 2 of its SMILES, and one step's rate isn't a film's etch rate. The functionals' values are def2-TZVPD single points by PySCF 2.15.1, in SMD water unless another continuum is named, on B3LYP-D4's structures, which a learned potential proposed, and with B3LYP-D4's vibrations. Any CCSD(T) is Psi4 1.11's DLPNO, with MP2's correction to the basis limit and ωB97M-V's solvation. The separate reactants are the cluster alone, and the etchant with its waters, each at 1 mol/L but for water, which is pure.", "Against eight measured equilibria, ωB97M-V's net reactions are 28 kJ/mol (109%) too favourable for the four in which HF replaces a borate's OH, and 6 (47%) off on average for the rest.", "Against the NBS tables (Wagman et al., J. Phys. Chem. Ref. Data 11, Suppl. 2, 1982), ωB97M-V in SMD hydrates a lone HF 14 kJ/mol (43%) too weakly, and a water 4 kJ/mol (16%) too strongly, which by itself makes the side with HF too high."], "members": [{"member": "water", "ωB97M-V": 34.2, "PBE0-D3(BJ)": 32.8, "r²SCAN-D4": 36.2, "LC-ωPBE-D3(BJ)": 33.0, "CCSD(T)": 35.1, "ωB97M-V in C-PCM": 31.8}, {"member": "H₃PO₄", "ωB97M-V": 41.6, "PBE0-D3(BJ)": 39.8, "r²SCAN-D4": 44.6, "LC-ωPBE-D3(BJ)": 38.6, "CCSD(T)": 40.9, "ωB97M-V in C-PCM": 37.4}, {"member": "NH₃", "ωB97M-V": 78.5, "PBE0-D3(BJ)": 75.1, "r²SCAN-D4": 83.5, "LC-ωPBE-D3(BJ)": 74.2, "CCSD(T)": 80.0, "ωB97M-V in C-PCM": 81.8}], "agreement": {"margin": 4.0, "all methods": {"on_each_member's_sign": {"agree": 3, "disagree": 0}, "on_each_pair's_order": {"agree": 3, "disagree": 0}}, "PBE0-D3(BJ) against ωB97M-V": {"on_each_member's_sign": {"agree": 3, "disagree": 0}, "on_each_pair's_order": {"agree": 3, "disagree": 0}, "mean_difference": -2.2, "mean_absolute_difference_as_percent_of_the_mean_size": 4.3, "mean_absolute_difference_in_changes_between_members_as_percent_of_their_mean_size": 4.5}, "r²SCAN-D4 against ωB97M-V": {"on_each_member's_sign": {"agree": 3, "disagree": 0}, "on_each_pair's_order": {"agree": 3, "disagree": 0}, "mean_difference": 3.33, "mean_absolute_difference_as_percent_of_the_mean_size": 6.5, "mean_absolute_difference_in_changes_between_members_as_percent_of_their_mean_size": 6.8}, "LC-ωPBE-D3(BJ) against ωB97M-V": {"on_each_member's_sign": {"agree": 3, "disagree": 0}, "on_each_pair's_order": {"agree": 3, "disagree": 0}, "mean_difference": -2.83, "mean_absolute_difference_as_percent_of_the_mean_size": 5.5, "mean_absolute_difference_in_changes_between_members_as_percent_of_their_mean_size": 7.0}, "CCSD(T) against ωB97M-V": {"on_each_member's_sign": {"agree": 3, "disagree": 0}, "on_each_pair's_order": {"agree": 3, "disagree": 0}, "mean_difference": 0.567, "mean_absolute_difference_as_percent_of_the_mean_size": 2.0, "mean_absolute_difference_in_changes_between_members_as_percent_of_their_mean_size": 5.0}, "ωB97M-V in C-PCM against ωB97M-V": {"on_each_member's_sign": {"agree": 3, "disagree": 0}, "on_each_pair's_order": {"agree": 3, "disagree": 0}, "mean_difference": -1.1, "mean_absolute_difference_as_percent_of_the_mean_size": 6.4, "mean_absolute_difference_in_changes_between_members_as_percent_of_their_mean_size": 16.9}}}]}